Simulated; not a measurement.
{"formula": "Cs2Tl2ZnF6", "space_group": "C2/m", "property": "effective masses", "method": {"name": "r²SCAN without spin–orbit coupling or phonons, as the bare bands' conductivity masses, averaged over each edge's carriers at 300 K", "program": "The DFT code and BoltzTraP2 26.3.1", "known_error": "We have no test on bands as narrow as its holes', whose masses depend strongly on the functional, and whose real carriers often hop as small polarons, while in our tests the electrons' masses of 12 semiconductors were 8% off HSE06's."}, "notes": ["A carrier's mass is the harmonic mean over directions.", "The distance to the next band is the least at one k-point, among the states within 0.1 eV of the edge.", "Spin–orbit coupling on its heavy atoms can change the masses markedly.", "Coordinates of k are in the reciprocal axes of the conventional cell.", "The remaining notes are on the crystal's structure and ground state.", "Without spin–orbit coupling, the gap in r²SCAN of a halide of Tl or Pb is typically about 10% too narrow.", "With spin–orbit coupling a gap in r²SCAN is usually too narrow, so it needn't be nearer the real one than the gap without."], "caution": "Some of these results are doubtful; see the notes after them.", "structure": {"cell": {"a": 7.123, "b": 12.011, "c": 6.195, "beta": 104.31}, "sites": [["Cs", "4g", 0, 0.3419, 0], ["Tl", "4h", 0, 0.1541, 0.5], ["Zn", "2a", 0, 0, 0], ["F", "4i", 0.1641, 0, 0.7444], ["F", "8j", 0.1663, 0.1202, 0.1754]], "relaxed_in": "r²SCAN", "starting_structure": "a calculated one from the Alexandria database"}, "values": {"electron_mass_mₑ": 0.82, "electron_masses_by_direction_mₑ": {"at 19° from the normal to the bc plane": 0.52, "along b": 0.86, "at 19° from c": 1.8}, "electron_density_of_states_mass_mₑ": 1.4, "effective_density_of_conduction_states_at_300_K_per_cm3": 4.2e+19, "conduction_bottom_at": "near k = (0.3, 1, 0.08)", "distance_to_the_next_conduction_band_eV": 0.95, "hole_mass_mₑ": 4.0, "hole_masses_by_direction_mₑ": {"at 9° from the normal to the ab plane": 2.6, "along b": 3.1, "at 9° from a": 23}, "hole_density_of_states_mass_mₑ": 5.2, "effective_density_of_valence_states_at_300_K_per_cm3": 3e+20, "valence_top_at": "zone-boundary point k = (0, 1, 0.5)", "distance_to_the_next_valence_band_eV": 0.2}, "ground_state": {"method": "r²SCAN", "program": "dft", "energy_above_hull_meV_per_atom": 78, "magnetic_order": "none"}, "notes_on_the_results": {"notes": ["HSE06 puts the valence top at Γ, so the holes' masses may differ from these."]}, "run_times": {"this_property": ["r²SCAN single point with band energies, 5 runs (11 atoms, 36 k-points): from 6 s (bands at 283 k-points) to 14 s (bands at 320 k-points) on 16 vCPUs, summing to 46 s.", "r²SCAN single point with band energies (11 atoms, 36 k-points, bands at 1 k-point): 3 s on 4 vCPUs (AMD EPYC).", "BoltzTraP2, band interpolation and Boltzmann transport (11 atoms, 4 bands, 581 irreducible k-points): 6 s on 4 vCPUs (AMD EPYC).", "Together these used 13 vCPU-minutes."]}}